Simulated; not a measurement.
{"material": "ZrO2 with Ga on 6.25% of the cation sites and Nb on 6.25% of the cation sites, stress-free", "series": ["Fluorite oxides with 2 Ga on cation sites and 2 Nb on cation sites, in a cell of 32 formula units, stress-free: the host changes", "ZrO2 with 2 X on cation sites and 2 Nb on cation sites, in a cell of 32 formula units, stress-free: the element X changes", "ZrO2 with n Ga on cation sites and n Nb on cation sites, in a cell of 32 formula units, stress-free: the number n changes", "ZrO2 with 2 Ga on cation sites and 2 X on cation sites, in a cell of 32 formula units, stress-free: the element X changes"], "method": "Plane-wave PAW DFT in our DFT code, with static nuclei, in a neutral periodic cell of 32 formula units, Zr28Ga2Nb2O64. Structures were searched with the learned potential PET-MAD, which also proposed the steps, and relaxed on r²SCAN+rVV10's forces at the k-point (¼, ¼, ¼). Values in r²SCAN, PBEsol and LDA are each relaxed again in that functional, on its own lattice, and HSE06's are single points on the r²SCAN+rVV10 structures. Energies, gaps and charges are taken on four k-points that include Γ, after a search for lower electronic states, which also tries spin in the main method, and in the others if the gap is narrow. A gap is between the last filled and the first empty level there, a defect's included. The smooth cutoff is centred at 570 eV, or 510 eV in HSE06. The cell's edges are free and its angles held, but for the monoclinic phase's own. The polar phase's long axis is a, its polar and spacer layers alternate along b, and its polar axis is c. Space groups are those of the pure oxides. Each phase was tested for a plateau by relaxing its atoms further, towards 0.001 eV/Å, and then its cell if they moved, and any fall of over 0.5 meV per formula unit was kept. The cations are in one fixed quasi-random arrangement. Coordinations are Hoppe's effective ones, with their weighted bond lengths. The search for the tetragonal phase leans against forms in which Hf and Zr lose their eighth bond, and of two searches for a sevenfold phase, one that keeps it whole is preferred to one that half collapses. Two cells' levels are lined up by the mean electrostatic potential at their O atoms. There is no vibrational, surface or interface energy.", "known_errors": ["The checks against measurements give mean differences, for r²SCAN+rVV10 unless another method is named. Our marks were set beforehand. A value's is in brackets, and changes between compositions or stresses have to be within 50% of their size, with 80% going the right way.", "The polar phase's lattice constants, against measured ones of HfO2 with Ce, Y or Zr and of ZrO2: 0.6% off on 16 values (mark 1%). This met our marks.", "The HSE06 gap, against a film of Hf0.5Zr0.5O2: 6% too high on 1 value (mark 10%). This met our marks.", "The tetragonal phase's energy over the monoclinic's at 0 K, against the heats of that change in hot HfO2 and ZrO2: 28% too high on 2 values (mark 30%); the change is 98% off. This missed our marks.", "Whether the dopants with which one lab found a high remanent polarisation (Y, La, Sr, Ba, Nd, Sm and Er) favour polar over monoclinic HfO2, at 6.25%, more than those with a low one (Al, Ga, In, Mg, Co and Ni): 42 of 42 pairs go the right way. This met our marks. The order within either group wasn't tested.", "Which way HfO2's phases move with more Y, Sr, Ba, Mg or Ce, against experiment: 5 of 6 go the right way. This met our marks. The wrong one is Mg's.", "Other dopants weren't checked, nor the effects of vacancies or strain.", "VASP's r²SCAN+rVV10 differs by 6% on 23 energies (of 36 meV per formula unit on average).", "In undoped crystals, on 33 energies (of 47 meV per formula unit on average), the differences from the RPA are 6% for r²SCAN+rVV10, 33% for r²SCAN, 13% for PBEsol, 35% for LDA and 50% for HSE06.", "A doped cell's stress-free phases are searched twice, the second time harder. So a lower form may remain.", "Another quasi-random arrangement of the dopants changed 84 energies between phases by 24% on average, and 28 meV per formula unit at most."], "energy_over_the_polar_phase_meV_per_formula_unit": {"monoclinic (P2₁/c)": {"r²SCAN+rVV10": -29.9, "r²SCAN": -45.0, "PBEsol": -47.4, "LDA": -35.7, "HSE06": -57.7, "methods_agree_on_the_sign": "yes"}, "antipolar orthorhombic (Pbca)": {"r²SCAN+rVV10": 4.3, "r²SCAN": 11.3, "PBEsol": 5.3, "LDA": 1.3, "HSE06": 15.4, "methods_agree_on_the_sign": "too close to tell"}, "tetragonal (P4₂/nmc)": {"r²SCAN+rVV10": -0.6, "r²SCAN": 0.1, "PBEsol": 2.8, "LDA": -8.5, "HSE06": 2.2, "methods_agree_on_the_sign": "no"}}, "lowest_of_these": {"r²SCAN+rVV10": "monoclinic", "r²SCAN": "monoclinic", "PBEsol": "monoclinic", "LDA": "monoclinic", "HSE06": "monoclinic"}, "r²SCAN+rVV10_over_the_polar_phase_in_two_other_quasi_random_arrangements_searched_once_meV_per_formula_unit": [{"monoclinic": -36.4, "antipolar": -4.4, "tetragonal": -9.7}, {"monoclinic": -28.1, "antipolar": 2.8, "tetragonal": 0.3}], "changes": {"from": "ZrO2, stress-free", "the monoclinic (P2₁/c) phase's energy over the polar phase's, in meV per formula unit": {"r²SCAN+rVV10": 4.3, "r²SCAN": 5.4, "PBEsol": 5.3, "LDA": 3.8, "HSE06": 5.0, "methods_agree_on_the_sign": "yes"}, "the antipolar orthorhombic (Pbca) phase's energy over the polar phase's, in meV per formula unit": {"r²SCAN+rVV10": 18.1, "r²SCAN": 21.3, "PBEsol": 16.5, "LDA": 14.5, "HSE06": 22.8, "methods_agree_on_the_sign": "yes"}, "the tetragonal (P4₂/nmc) phase's energy over the polar phase's, in meV per formula unit": {"r²SCAN+rVV10": -27.4, "r²SCAN": -30.3, "PBEsol": -23.2, "LDA": -18.6, "HSE06": -29.5, "methods_agree_on_the_sign": "yes"}, "the polar phase's gap, in eV": {"r²SCAN+rVV10": -0.78, "r²SCAN": -0.77, "PBEsol": -0.68, "LDA": -0.69, "HSE06": -0.79, "methods_agree_on_the_sign": "yes"}, "the polar phase's last filled and first empty levels, in eV": {"HSE06": [0.06, -0.73]}}, "phases": {"polar orthorhombic (Pca2₁)": {"search": "PET-MAD relaxed 51 starts, of which 51 kept this phase, and r²SCAN+rVV10 refined 2.", "r²SCAN+rVV10": {"a_b_c_A": [5.275, 5.03, 5.064], "volume_per_cation_site_A3": 33.59, "by_element": {"Ga": {"coordination": 5.5, "bond_A": 2.014, "bader_charge_e": 2.02}, "Zr": {"coordination": 6.6, "bond_A": 2.139, "bader_charge_e": 2.69}, "Nb": {"coordination": 6.3, "bond_A": 2.033, "bader_charge_e": 2.88}, "O": {"coordination": 3.3, "bond_A": 2.122, "bader_charge_e": -1.33}}, "mean_anion_shifts_from_fluorite_A": {"tetragonal_along_a": 0.377, "polar_along_c": 0.259, "antipolar_along_c": 0.268}, "rms_shift_from_the_pure_phase_A": 0.1}, "r²SCAN": {"a_b_c_A": [5.296, 5.042, 5.077]}, "PBEsol": {"a_b_c_A": [5.26, 5.023, 5.053]}, "LDA": {"a_b_c_A": [5.211, 4.988, 5.013]}, "gap_eV": {"r²SCAN+rVV10": 3.62, "r²SCAN": 3.63, "PBEsol": 3.19, "LDA": 3.21, "HSE06": 4.73}}, "monoclinic (P2₁/c)": {"search": "PET-MAD relaxed 51 starts, of which 51 kept this phase, and r²SCAN+rVV10 refined 2.", "r²SCAN+rVV10": {"a_b_c_A": [5.308, 5.11, 5.178], "angles_deg": [90.0, 90.0, 98.9], "volume_per_cation_site_A3": 34.68, "by_element": {"Ga": {"coordination": 5.4, "bond_A": 2.003, "bader_charge_e": 2.02}, "Zr": {"coordination": 6.6, "bond_A": 2.135, "bader_charge_e": 2.68}, "Nb": {"coordination": 6.5, "bond_A": 2.038, "bader_charge_e": 2.88}, "O": {"coordination": 3.3, "bond_A": 2.122, "bader_charge_e": -1.33}}}, "r²SCAN": {"a_b_c_A": [5.342, 5.13, 5.172], "angles_deg": [90.0, 90.0, 99.0]}, "PBEsol": {"a_b_c_A": [5.302, 5.105, 5.166], "angles_deg": [90.0, 90.0, 99.2]}, "LDA": {"a_b_c_A": [5.24, 5.062, 5.14], "angles_deg": [90.0, 90.0, 99.2]}, "gap_eV": {"r²SCAN+rVV10": 3.54, "r²SCAN": 3.57, "PBEsol": 3.11, "LDA": 3.12, "HSE06": 4.61}, "last_filled_and_first_empty_levels'_shifts_from_the_polar_phase_eV": {"HSE06": [0.03, -0.09]}}, "antipolar orthorhombic (Pbca)": {"search": "PET-MAD relaxed 51 starts, of which 51 kept this phase, and r²SCAN+rVV10 refined 2.", "r²SCAN+rVV10": {"a_b_c_A": [5.232, 5.003, 5.062], "volume_per_cation_site_A3": 33.13, "by_element": {"Ga": {"coordination": 5.9, "bond_A": 2.054, "bader_charge_e": 2.02}, "Zr": {"coordination": 6.8, "bond_A": 2.146, "bader_charge_e": 2.69}, "Nb": {"coordination": 6.6, "bond_A": 2.046, "bader_charge_e": 2.88}, "O": {"coordination": 3.4, "bond_A": 2.13, "bader_charge_e": -1.33}}}, "r²SCAN": {"a_b_c_A": [5.242, 5.017, 5.077]}, "PBEsol": {"a_b_c_A": [5.222, 4.995, 5.052]}, "LDA": {"a_b_c_A": [5.184, 4.96, 5.01]}, "gap_eV": {"r²SCAN+rVV10": 3.58, "r²SCAN": 3.57, "PBEsol": 3.15, "LDA": 3.17, "HSE06": 4.69}, "last_filled_and_first_empty_levels'_shifts_from_the_polar_phase_eV": {"HSE06": [-0.08, -0.12]}}, "tetragonal (P4₂/nmc)": {"search": "PET-MAD relaxed 51 starts, of which 51 kept this phase, and r²SCAN+rVV10 refined 3.", "r²SCAN+rVV10": {"a_b_c_A": [5.228, 5.059, 5.064], "volume_per_cation_site_A3": 33.49, "by_element": {"Ga": {"coordination": 4.0, "bond_A": 1.888, "bader_charge_e": 2.0}, "Zr": {"coordination": 6.4, "bond_A": 2.14, "bader_charge_e": 2.69}, "Nb": {"coordination": 5.4, "bond_A": 1.988, "bader_charge_e": 2.87}, "O": {"coordination": 3.0, "bond_A": 2.108, "bader_charge_e": -1.33}}, "rms_shift_from_the_pure_phase_A": 0.16, "share_of_Hf_and_Zr_with_eight_bonds_of_those_that_vacancies_allow": 0.96}, "r²SCAN": {"a_b_c_A": [5.264, 5.074, 5.077]}, "PBEsol": {"a_b_c_A": [5.206, 5.049, 5.054]}, "LDA": {"a_b_c_A": [5.127, 5.01, 5.018]}, "gap_eV": {"r²SCAN+rVV10": 3.65, "r²SCAN": 3.68, "PBEsol": 3.23, "LDA": 3.17, "HSE06": 4.75}, "last_filled_and_first_empty_levels'_shifts_from_the_polar_phase_eV": {"HSE06": [-0.07, -0.04]}}, "non-polar orthorhombic (Pbcn)": {"search": "PET-MAD relaxed 51 starts, of which 51 kept this phase, and r²SCAN+rVV10 refined 2.", "not_found": "In r²SCAN+rVV10 it relaxed to a structure nearer to the tetragonal phase. It ended 0.16 Å rms from the pure tetragonal phase, with 0 atoms over 0.7 Å from its sites, and 6% of the way to the polar phase. That end lies at -0.5 meV per formula unit from the polar phase."}}, "r²SCAN+rVV10_structure_of_the_polar_phase": {"cell_A": [[10.549, 0.0, 0.0], [0.0, 10.06, 0.0], [0.0, 0.0, 10.127]], "fractional_positions": {"Ga": "0.0241 0.9984 0.0107; 0.5294 0.4951 0.5105", "Zr": "0.0169 0.0109 0.4967; 0.9854 0.2380 0.2434; 0.9847 0.2373 0.7524; 0.0132 0.5103 0.0005; 0.0098 0.5071 0.5007; 0.9838 0.7461 0.2520; 0.9843 0.7483 0.7541; 0.2376 0.0107 0.2479; 0.2316 0.0060 0.7529; 0.2610 0.2409 0.9985; 0.2666 0.2473 0.5003; 0.2327 0.5063 0.7475; 0.2684 0.7433 0.9940; 0.2615 0.7413 0.4985; 0.5098 0.0066 0.0034; 0.5130 0.0092 0.4964; 0.4883 0.2502 0.2564; 0.4840 0.2420 0.7497; 0.5152 0.5102 0.9947; 0.4841 0.7378 0.2510; 0.7354 0.0097 0.2454; 0.7343 0.0095 0.7537; 0.7633 0.2423 0.9990; 0.7669 0.2409 0.4987; 0.7314 0.5084 0.2518; 0.7371 0.5087 0.7490; 0.7674 0.7494 0.0016; 0.7617 0.7427 0.5012", "Nb": "0.2313 0.5104 0.2485; 0.4855 0.7351 0.7388", "O": "0.1396 0.1479 0.1298; 0.1168 0.1471 0.3765; 0.1369 0.1441 0.6281; 0.1048 0.1335 0.8822; 0.0688 0.4138 0.1817; 0.1849 0.4145 0.4200; 0.0684 0.4058 0.6743; 0.1808 0.4083 0.9256; 0.1428 0.6414 0.1294; 0.1060 0.6410 0.3755; 0.1369 0.6413 0.6254; 0.1143 0.6438 0.8770; 0.0696 0.9101 0.1774; 0.1831 0.9083 0.4231; 0.0717 0.9056 0.6711; 0.1809 0.9061 0.9280; 0.3871 0.1192 0.1284; 0.3661 0.1126 0.3773; 0.3850 0.1024 0.6272; 0.3587 0.1071 0.8777; 0.3128 0.3557 0.1835; 0.4344 0.3520 0.4334; 0.3165 0.3401 0.6798; 0.4296 0.3435 0.9289; 0.3839 0.6046 0.1198; 0.3419 0.6185 0.3574; 0.3984 0.6067 0.6107; 0.3677 0.6085 0.8638; 0.3242 0.8499 0.1646; 0.4291 0.8435 0.4256; 0.3202 0.8308 0.6835; 0.4358 0.8394 0.9147; 0.6362 0.1444 0.1260; 0.6154 0.1435 0.3750; 0.6345 0.1380 0.6258; 0.6050 0.1424 0.8778; 0.5675 0.4095 0.1723; 0.6818 0.4052 0.4278; 0.5693 0.4080 0.6790; 0.6828 0.4133 0.9262; 0.6353 0.6459 0.1248; 0.6011 0.6321 0.3806; 0.6349 0.6455 0.6294; 0.6092 0.6517 0.8697; 0.5664 0.9089 0.1802; 0.6803 0.9082 0.4276; 0.5618 0.8950 0.6790; 0.6811 0.9144 0.9335; 0.8921 0.1021 0.1111; 0.8666 0.1066 0.3688; 0.8870 0.1052 0.6212; 0.8491 0.1240 0.8627; 0.8184 0.3401 0.1789; 0.9337 0.3403 0.4249; 0.8197 0.3444 0.6729; 0.9319 0.3473 0.9274; 0.8874 0.6091 0.1273; 0.8578 0.6086 0.3773; 0.8861 0.6098 0.6277; 0.8632 0.6139 0.8776; 0.8159 0.8403 0.1820; 0.9312 0.8427 0.4298; 0.8155 0.8427 0.6801; 0.9323 0.8556 0.9292"}}, "run_times": ["one phase's search with PET-MAD, and its r²SCAN+rVV10 relaxations in our DFT code, 20 runs (96 atoms): 126 to 390 s each on 8 vCPUs (AMD EPYC).", "tighter r²SCAN+rVV10 relaxations of the phases in our DFT code, 12 runs (96 atoms): 48 to 121 s each on 8 vCPUs (AMD EPYC, Intel Xeon).", "r²SCAN+rVV10 single points in our DFT code, with a search for lower electronic states and Bader charges (96 atoms): 812 s on 16 vCPUs (AMD EPYC).", "the phases, bands and saddle relaxed again in r²SCAN, in our DFT code, with steps from PET-MAD (96 atoms): 1,853 s on 8 vCPUs (AMD EPYC).", "tighter r²SCAN relaxations of the phases in our DFT code (96 atoms): 143 s on 8 vCPUs (AMD EPYC).", "r²SCAN single points in our DFT code, with a search for lower electronic states (96 atoms): 357 s on 16 vCPUs (AMD EPYC).", "the phases, bands and saddle relaxed again in PBEsol, in our DFT code, with steps from PET-MAD (96 atoms): 1,111 s on 8 vCPUs (AMD EPYC).", "tighter PBEsol relaxations of the phases in our DFT code (96 atoms): 164 s on 8 vCPUs (AMD EPYC).", "PBEsol single points in our DFT code, with a search for lower electronic states (96 atoms): 74 s on 16 vCPUs (AMD EPYC).", "the phases, bands and saddle relaxed again in LDA, in our DFT code, with steps from PET-MAD (96 atoms): 1,796 s on 8 vCPUs (AMD EPYC).", "tighter LDA relaxations of the phases in our DFT code (96 atoms): 142 s on 8 vCPUs (AMD EPYC).", "LDA single points in our DFT code, with a search for lower electronic states (96 atoms): 71 s on 16 vCPUs (AMD EPYC).", "HSE06 single points in our DFT code, with a search for lower electronic states (96 atoms): 64 s on one H200.", "r²SCAN+rVV10 single points in our DFT code, with a search for lower electronic states, 3 runs (96 atoms): 72 to 134 s each on 16 vCPUs (AMD EPYC, Intel Xeon).", "HSE06 single points in our DFT code, with a search for lower electronic states (96 atoms): 71 s on one H100."]}